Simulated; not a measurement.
{"formula": "BaCuTe2S4", "space_group": "I-42m", "property": "orbital make-up of the electronic states", "method": {"name": "r²SCAN, with Löwdin's projections of the states", "program": "our DFT code", "known_error": "In our tests on 61 crystals, our DFT code and VASP agreed within 0.05 eV on a centre and 1 point on a share nine times in ten, but another choice of orbitals often changes a share by 10 to 60% of itself, and typically moves a centre by 0.1 eV, or by 0.3 for an early metal's d and 0.7 for a metal's p."}, "notes": ["Our DFT code projects the states on free atoms' orbitals, made orthogonal by Löwdin's method, and our own script averages over energy, so counts and shares are approximate.", "A shell's centre is the mean energy of the middle 80% of its filled states, over all its element's atoms, and its marks are the means around their 10% and 90% points. Its count includes its share of the bonds, so a formally empty shell has one too.", "Energies are from the Fermi level, and states are counted down to −12 eV, or −17 for Ba 5p, Te 5s, Te 5p and S 3p. A shell may have gaps between its marks, so its centre is a mean and needn't be a level. Weight in a distant band can pull a mark far out, and the centre too.", "Densities of states are of both spins, and are converged to about 5%, except beside narrow peaks and in dips. Those at the Fermi level are averaged over about 0.1 eV, so beside a steep edge they take in its tail.", "The rest of the states lies in shells that aren't named, such as most elements' outer s, or in no orbital, as between the atoms. Most metals' empty p shells aren't projected on, so their neighbours' counts and shares take in part of that weight.", "The empty d shell of Ba is projected on for the shares, and not for the counts.", "The d shell of Ba is wide enough to take in part of the neighbours' states, so its weight at the Fermi level can be too high.", "These states are calculated without spin–orbit coupling, which would split Ba 5p and Te 5p."], "structure": {"cell": {"a": 7.1, "c": 7.791}, "sites": [["Ba", "2a", 0, 0, 0], ["Cu", "2b", 0, 0, 0.5], ["Te", "4d", 0, 0.5, 0.25], ["S", "8i", 0.1928, 0.1928, 0.3363]], "relaxed_in": "r²SCAN", "starting_structure": "a calculated one from the Alexandria database"}, "values": {"filled_shells": {"Ba 5p": {"electrons_per_atom": 6.0, "centre_eV": -12.87, "lower_mark_eV": -13.8, "upper_mark_eV": -12.4}, "Cu 3d": {"electrons_per_atom": 9.7, "centre_eV": -1.88, "lower_mark_eV": -3.5, "upper_mark_eV": -0.7}, "Te 5s": {"electrons_per_atom": 1.9, "centre_eV": -11.26, "lower_mark_eV": -14.5, "upper_mark_eV": -4.7}, "Te 5p": {"electrons_per_atom": 3.6, "centre_eV": -3.55, "lower_mark_eV": null, "upper_mark_eV": -0.5}, "S 3p": {"electrons_per_atom": 4.8, "centre_eV": -3.15, "lower_mark_eV": -6.0, "upper_mark_eV": -0.8}}, "states_at_the_fermi_level_per_eV_per_atom": 0.43, "mean_states_per_eV_per_atom_in_ranges_from_the_fermi_level": {"−1.5 to 0 eV": 0.85, "−0.3 to 0 eV": 0.54, "0 to 0.3 eV": 0.29, "0 to 1.5 eV": 0.21}, "shares_at_the_fermi_level_percent": {"Te 5p": 41, "S 3p": 39, "Cu 3d": 11, "Te 5s": 3, "Ba 5d": 2, "the rest": 5}, "states_at_the_fermi_level_per_eV_per_atom_of_its_element": {"Ba 5d": 0.055, "Cu 3d": 0.36, "Te 5s": 0.058, "Te 5p": 0.7, "S 3p": 0.33}}, "ground_state": {"method": "r²SCAN", "program": "our DFT code", "energy_above_hull_meV_per_atom": 113, "magnetic_order": "none"}, "notes_on_the_results": {"notes": ["Part of Te 5p lies far down, among the s bands, which pull its lower mark down to −8.9 eV, so that isn't given as a value.", "Within 1.5 eV of the Fermi level the density of states, per eV and atom and averaged over about 0.1 eV, is highest (1.39) at −0.95 eV. It stays above half of that from −1.23 to −0.48 eV. Within 1.5 eV of the Fermi level it is lowest (0.083) at +0.70 eV."]}, "run_times": {"this_property": ["Our DFT code, r²SCAN single point with density of states, 2 runs (8 atoms, 7×7×7 k-mesh, 13×13×13 k-mesh for the density of states): 15 to 17 s each on 16 vCPUs (AMD EPYC).", "Of these, the runs added for the analysis of the shells (methods run: r²SCAN) used 4.0 vCPU-minutes.", "Of these, the runs added for the analysis of the Fermi level (methods run: r²SCAN) used 4.5 vCPU-minutes.", "A calculation may also rest on runs that weren't added for it."]}}